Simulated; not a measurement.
{"formula": "RbZnPO4", "space_group": "P2_1", "property": "spin–orbit splittings at the band edges", "method": {"name": "r²SCAN with spin–orbit coupling", "program": "dft", "known_error": "In our tests on 11 semiconductors with no atom heavier than tellurium, r²SCAN's split-off energies were typically 5% under the measured ones (in Carrier and Wei, arXiv:cond-mat/0403409), while its gaps are usually too narrow, and its spin splittings have had only one test against measurement (Sakano et al., arXiv:1205.3005)."}, "notes": ["The bands, and so the gap, were made self-consistent with spin–orbit coupling, with no atom moved.", "Coordinates of k are in the reciprocal axes of the conventional cell.", "The remaining notes are on the crystal's structure and ground state.", "The gap in r²SCAN is typically 20 to 30% too narrow, by our tests."], "values": {"r²SCAN_gap_without_the_coupling_eV": 4.49, "r²SCAN_gap_with_the_coupling_eV": 4.49, "valence_top_at": "zone-boundary point k = (0, 0, 0.5)", "conduction_bottom_at": "Γ", "valence_spin_splitting_meV": 0, "valence_spin_splitting_coefficient_α_eV_Å": "under 0.05", "conduction_spin_splitting_meV": 0, "conduction_spin_splitting_coefficient_α_eV_Å": "under 0.05"}, "structure": {"cell": {"a": 8.886, "b": 5.412, "c": 8.906, "beta": 90.34}, "sites": [["Rb", "2a", 0.0028, 0, 0.3124], ["Rb", "2a", 0.4902, 0.462, 0.801], ["Zn", "2a", 0.1706, 0.009, 0.9078], ["Zn", "2a", 0.3252, 0.465, 0.4233], ["P", "2a", 0.1906, 0.5066, 0.0985], ["P", "2a", 0.3063, 0.9729, 0.5785], ["O", "2a", 0.0333, 0.4761, 0.1682], ["O", "2a", 0.203, 0.3605, 0.9501], ["O", "2a", 0.221, 0.2157, 0.5439], ["O", "2a", 0.2239, 0.7606, 0.4961], ["O", "2a", 0.2236, 0.7831, 0.0693], ["O", "2a", 0.3095, 0.406, 0.2096], ["O", "2a", 0.3095, 0.9237, 0.7489], ["O", "2a", 0.4667, 0.998, 0.5192]], "relaxed_in": "r²SCAN", "starting_structure": "a calculated one from the Materials Project"}, "ground_state": {"method": "r²SCAN", "program": "dft", "energy_above_hull_meV_per_atom": 0, "magnetic_order": "none"}, "notes_on_the_results": {"notes": ["Without the coupling, neither edge is a threefold level that lies clear of the other bands, so no split-off energy is given.", "Spins at the valence edge: the band's two branches lie within 1 meV of each other. Near the zone-boundary point k = (0, 0, 0.5) they have no splitting that is linear in k, or one with a coefficient under 0.05 eV Å. The fit gives about 0.007, which is too small to be resolved here.", "Spins at the conduction edge: the band's two branches lie within 1 meV of each other. Near Γ they have no splitting that is linear in k, or one with a coefficient under 0.05 eV Å."]}, "run_times": {"this_property": ["r²SCAN+SOC single point with band energies (28 atoms, 24 k-points, with a search for the band edges over many further k-points): 2.3 min on 16 vCPUs (AMD EPYC)."]}}